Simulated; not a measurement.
{"formula": "TlPbYF6", "space_group": "P4_2nm", "property": "Bader charges", "method": {"name": "r²SCAN, with Bader's analysis of the density", "program": "our DFT code", "known_error": "In our tests on over 100 crystals, our DFT code's and VASP's mean charges of an element differed by 0.01 e in the median, and by about 0.3 e at most, in perchlorates, where our DFT code's match a calculation with all the electrons."}, "notes": ["A Bader charge is not an oxidation state: in a salt it's usually smaller, and in an alloy it also counts how the atoms share the space.", "Our own script averages the atoms' charges, and gives any maximum of the density on a bond between two like atoms of a non-metal or metalloid to those atoms.", "The values leave out spin–orbit coupling.", "The remaining notes are on the crystal's structure and ground state.", "The gap of a halide in r²SCAN is typically 25 to 35% too narrow, by our tests.", "With spin–orbit coupling a gap in r²SCAN is usually too narrow, so it needn't be nearer the real one than the gap without."], "structure": {"cell": {"a": 5.609, "c": 11.591}, "sites": [["Tl", "2a", 0, 0, 0], ["Pb", "2a", 0, 0, 0.3299], ["Y", "2a", 0, 0, 0.6662], ["F", "4c", 0.1691, 0.1691, 0.5178], ["F", "4c", 0.1979, 0.1979, 0.7967], ["F", "4c", 0.2246, 0.2246, 0.1856]], "relaxed_in": "r²SCAN", "starting_structure": "a calculated one from the Alexandria database"}, "values": {"mean_charges_e": {"Tl": 0.89, "Pb": 1.63, "Y": 2.39, "F": -0.82}, "mean_basin_volumes_Å3": {"Tl": 31.3, "Pb": 23.5, "Y": 12.7, "F": 18.3}}, "ground_state": {"method": "r²SCAN", "program": "our DFT code", "energy_above_hull_meV_per_atom": 112, "magnetic_order": "none"}, "notes_on_the_results": {"notes": ["The basins leave out 3% of the cell, where the density is under 0.001 electrons per bohr³."]}, "run_times": {"this_property": ["Our DFT code, r²SCAN single point with Bader charges (18 atoms, 100 k-points): 23 s on 4 vCPUs (Intel Xeon)."]}}